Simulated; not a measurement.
{"formula": "CsLiSO4", "space_group": "Pnma", "property": "spin–orbit splittings at the band edges", "method": {"name": "r²SCAN with spin–orbit coupling", "program": "dft", "known_error": "In our tests on 11 semiconductors with no atom heavier than tellurium, r²SCAN's split-off energies were typically 5% under the measured ones (in Carrier and Wei, arXiv:cond-mat/0403409), while its gaps are usually too narrow, and its spin splittings have had only one test against measurement (Sakano et al., arXiv:1205.3005)."}, "notes": ["The bands, and so the gap, were made self-consistent with spin–orbit coupling, with no atom moved.", "The crystal has an inversion, which with time reversal keeps every level twofold, so no band's spins are split.", "The remaining notes are on the crystal's structure and ground state.", "The gap in r²SCAN is typically 20 to 30% too narrow, by our tests."], "structure": {"cell": {"a": 8.659, "b": 5.456, "c": 9.567}, "sites": [["Cs", "4c", 0.0034, 0.25, 0.2184], ["Li", "4c", 0.3204, 0.25, 0.9171], ["S", "4c", 0.2091, 0.25, 0.5798], ["O", "4c", 0.0391, 0.25, 0.5783], ["O", "4c", 0.2653, 0.25, 0.7255], ["O", "8d", 0.2316, 0.5291, 0.0071]], "relaxed_in": "r²SCAN", "starting_structure": "a measured one from the Crystallography Open Database"}, "values": {"r²SCAN_gap_without_the_coupling_eV": 6.11, "r²SCAN_gap_with_the_coupling_eV": 6.11, "valence_top_at": "Γ", "conduction_bottom_at": "Γ", "valence_spin_splitting_meV": 0, "valence_spin_splitting_coefficient_α_eV_Å": 0, "conduction_spin_splitting_meV": 0, "conduction_spin_splitting_coefficient_α_eV_Å": 0}, "ground_state": {"method": "r²SCAN", "program": "dft", "energy_above_hull_meV_per_atom": 0, "magnetic_order": "none"}, "notes_on_the_results": {"notes": ["Without the coupling, neither edge is a threefold level that lies clear of the other bands, so no split-off energy is given."]}, "run_times": {"this_property": ["r²SCAN+SOC single point with band energies (28 atoms, 24 k-points, with a search for the band edges over many further k-points): 23 s on 16 vCPUs (AMD EPYC)."]}}